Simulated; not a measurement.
{"formula": "BeSe", "space_group": "P6_3/mmc", "property": "orbital make-up of the electronic states", "method": {"name": "r²SCAN, with Löwdin's projections of the states", "program": "our DFT code", "known_error": "In our tests on 61 crystals, our DFT code and VASP agreed within 0.05 eV on a centre and 1 point on a share nine times in ten, but another choice of orbitals often changes a share by 10 to 60% of itself, and typically moves a centre by 0.1 eV, or by 0.3 for an early metal's d and 0.7 for a metal's p."}, "notes": ["Our DFT code projects the states on free atoms' orbitals, made orthogonal by Löwdin's method, and our own script averages over energy, so counts and shares are approximate.", "A shell's centre is the mean energy of the middle 80% of its filled states, over all its element's atoms, and its marks are the means around their 10% and 90% points. Its count includes its share of the bonds, so a formally empty shell has one too.", "Energies are from the valence-band top, and states are counted down to −17 eV. A shell may have gaps between its marks, so its centre is a mean and needn't be a level. Weight in a distant band can pull a mark far out, and the centre too.", "The shares of the highest filled and the lowest empty state are means over any states that are degenerate with them. Those within 0.3 eV can differ, since a flatter band nearby can outweigh that state.", "These states are calculated without spin–orbit coupling, which would split Se 4p."], "caution": "Some of these results are doubtful; see the notes after them.", "values": {"filled_shells": {"Se 4p": {"electrons_per_atom": 4.3, "centre_eV": -3.48, "lower_mark_eV": -6.6, "upper_mark_eV": -1.0}}, "shares_within_0.3_eV_of_the_valence_band_top_percent": {"Se 4p": 89, "the rest": 11}, "shares_within_0.3_eV_of_the_conduction_band_bottom_percent": {"Se 4p": 1, "the rest": 99}, "shares_of_the_highest_filled_state_percent": {"Se 4p": 88, "the rest": 12}, "shares_of_the_lowest_empty_state_percent": {"the rest": 100}}, "structure": {"cell": {"a": 3.514, "c": 5.549}, "sites": [["Be", "2a", 0, 0, 0], ["Se", "2c", "1/3", "2/3", 0.25]], "relaxed_in": "r²SCAN", "starting_structure": "a calculated one from the Open Quantum Materials Database"}, "ground_state": {"method": "r²SCAN", "program": "our DFT code", "energy_above_hull_meV_per_atom": 565, "magnetic_order": "none"}, "notes_on_the_results": {"notes": ["The rest of the states lies in shells that aren't named, such as most elements' outer s, or in no orbital, as between the atoms. At the conduction-band bottom it is so large that the named shells are a poor description.", "The remaining notes are on the crystal's structure and ground state.", "The crystal lies 565 meV per atom above another structure of this formula, one from the Materials Project in space group F-43m.", "At its size, the gap in r²SCAN is typically 20 to 40% too narrow, by our tests, and can be under half the real one."]}, "run_times": {"this_property": ["Our DFT code, r²SCAN single point with density of states (4 atoms, 600 k-points, 3,240-point k-mesh for the density of states): 9 s on 4 vCPUs (AMD EPYC)."]}}